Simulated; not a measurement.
{"pair": "Zr–I", "atomic_numbers": [40, 53], "series": ["Short-range repulsion between Zr and another atom", "Short-range repulsion between I and another atom"], "about": "The energy of two neutral atoms as they're pushed together, over that of the separate atoms in the same method. It sets how an ion scatters and slows in plasma etching, sputtering and implantation. Each value is that of the lowest electronic state found with the nuclei at rest. A real collision can be too fast to stay in that state, and can eject electrons, and in a solid the neighbours change the last few eV.", "method": "All-electron calculations in PySCF, spin-unrestricted, with scalar relativity (spin-free X2C), Gaussian nuclei, density fitting and no spin–orbit coupling. The basis is Dyall's uncontracted all-electron triple-zeta one, to which we added even-tempered diffuse functions, and d and f functions in its gaps. It has no counterpoise correction. Of the functionals, r²SCAN is the main one, and only ωB97M-V has a term for dispersion.", "search": "At each distance r²SCAN searched the spins and the numbers of filled σ, π, δ and φ orbitals, in the like double-zeta basis, with real orbitals and the symmetry C2v. It moved one electron at a time, tried the neighbouring distances' configurations and orbitals, and tried opposite spins on the two atoms. The other methods ranked up to twelve of its configurations within 2 eV of its lowest, in that basis. Its own lowest few and each of theirs were then run in the triple-zeta basis, where each method gives its lowest. They all start from r²SCAN's orbitals, so they can miss a state that it puts higher or lacks, as where Hartree–Fock would part the two spins further, or slide into another of the same symmetry. No solution's stability was tested, so one may be a saddle point, and too high. For each free atom, up to eight within 2 eV were run in every method. A d-block atom was also run from every high-spin filling of its s and d orbitals, and of their hybrids. Under about 100 eV, Hartree–Fock then made a like search of its own for the pair, and gives the lower of its two results. MP2 and CCSD(T) weren't run on that search's states.", "correlated_methods": "CCSD(T) is unrestricted MP2 in the triple-zeta basis, plus the difference between CCSD(T) and MP2 in the double-zeta one, without its highest empty orbitals. For the pair it's the lowest over the configurations that are lowest in r²SCAN, ωB97M-V or MP2. A run with an amplitude over 0.6 has broken down, and isn't counted, for the pair or for an atom. CCSD(T) also needs the same Hartree–Fock determinant in both bases. So under 100 eV it isn't given where a jump in the difference between their MP2 correlation energies suggests otherwise, as at about 0.2% of points. MP2 and CCSD(T) correlate the outer 29 of the 93 electrons, and are given only at distances where a gap still lies between those and the rest. In MP2 tests of four heavy pairs that freeze shallow shells, that raised the repulsion by up to 4% at 20 to 110 eV, and by up to 16% at a few eV.", "formulas": "ZBL, Kr–C and Molière aren't calculations of this pair. They're the general screened Coulomb formulas that simulators of sputtering and implantation use, with the last two on Firsov's screening length, as in SDTrimSP's manual (Mutzke et al., report IPP 2019-02).", "numerical_checks": "A sample of 89 pairs was searched again, about twice as widely. Atoms with open d shells are the hardest to search, and there is one such atom in 39 of those pairs, and two in 14. Of the sample's 1845 distances, the second search was over 0.05 eV lower at 5 (at worst by 0.08 eV, for Mg–La at 2.2 Å, or 4% of its energy of 2.11 eV), and the first at 4 (at worst by 0.12 eV, for Br–Zr at 2 Å, or 7.1% of its energy of -1.67 eV). At 24 test geometries of 12 pairs, a much finer grid, exact integrals on the same density, and dropping fewer nearly dependent functions each moved r²SCAN's repulsion by at most 0.004 eV, and at most 0.7%.", "lab_check": "This sort of pair hasn't been checked against measurements, which we have only for pairs of noble gases. Pairs of noble gases missed our check against 26 curves of 14 pairs, which were fitted to the scattering of fast beams between 1954 and 1974, and mostly come from one review (Leonas, Sov. Phys. Usp. 15, 266 (1973)). At the middles of those curves, from 0.4 to 78 eV, r²SCAN's closest approach is off by a mean 5.4% (the mark was 5%, the signed mean is +3.7% and the worst 13%), CCSD(T)'s by 5.4% and the ZBL formula's by 9.7%. In its changes between pairs, of a mean 0.61 Å, r²SCAN is off by 21% (the mark was a third), with the right sign in 219 of the 222 over 0.1 Å.", "doubts": ["CCSD(T) puts the free Zr atom's configuration that is lowest in r²SCAN 0.7 eV over another. So the two methods' curves end in unlike atoms, and r²SCAN's last few eV are less sure, as are the formulas' errors against them.", "Some of these results are doubtful; see the notes after them."], "free_atoms_in_r²SCAN": {"Zr": {"spin": 4, "highest_filled_level_eV": -3.19, "spin_in_other_methods": {"LDA": 2, "ωB97M-V": 2, "Hartree–Fock": 2, "MP2": 2, "CCSD(T)": 2}}, "I": {"spin": 1, "highest_filled_level_eV": -7.0}}, "energies_eV": [{"distance_Å": 0.35, "r²SCAN": 8304.3, "LDA": 8279.7, "PBE0": 8299.3, "ωB97M-V": 8305.0, "Hartree–Fock": 8323.5, "MP2": 8315.8, "CCSD(T)": 8317.9, "ZBL": 8387.9, "Kr–C": 7854.4, "Molière": 8801.1}, {"distance_Å": 0.4, "r²SCAN": 5695.2, "LDA": 5674.2, "PBE0": 5691.2, "ωB97M-V": 5695.5, "Hartree–Fock": 5712.0, "MP2": 5703.7, "CCSD(T)": 5705.5, "ZBL": 5799.3, "Kr–C": 5401.7, "Molière": 6327.5}, {"distance_Å": 0.45, "r²SCAN": 4080.2, "LDA": 4062.2, "PBE0": 4077.2, "ωB97M-V": 4080.8, "Hartree–Fock": 4096.8, "MP2": 4088.6, "CCSD(T)": 4090.1, "ZBL": 4122.2, "Kr–C": 3813.5, "Molière": 4648.2}, {"distance_Å": 0.5, "r²SCAN": 3034.5, "LDA": 3020.4, "PBE0": 3032.6, "ωB97M-V": 3036.0, "Hartree–Fock": 3048.3, "MP2": 3042.4, "CCSD(T)": 3044.0, "ZBL": 2996.8, "Kr–C": 2751.3, "Molière": 3469.1}, {"distance_Å": 0.6, "r²SCAN": 1757.3, "LDA": 1745.3, "PBE0": 1755.6, "ωB97M-V": 1758.4, "Hartree–Fock": 1772.1, "MP2": 1762.0, "CCSD(T)": 1764.3, "ZBL": 1669.0, "Kr–C": 1508.4, "Molière": 1998.3}, {"distance_Å": 0.7, "r²SCAN": 1031.2, "LDA": 1021.5, "PBE0": 1029.7, "ωB97M-V": 1032.1, "Hartree–Fock": 1042.8, "MP2": 1033.8, "CCSD(T)": 1035.9, "ZBL": 979.8, "Kr–C": 872.0, "Molière": 1187.4}, {"distance_Å": 0.8, "r²SCAN": 620.9, "LDA": 613.5, "PBE0": 619.8, "ωB97M-V": 621.7, "Hartree–Fock": 629.8, "MP2": 622.2, "CCSD(T)": 624.1, "ZBL": 598.1, "Kr–C": 524.0, "Molière": 720.9}, {"distance_Å": 0.9, "r²SCAN": 394.6, "LDA": 388.7, "PBE0": 393.8, "ωB97M-V": 395.4, "Hartree–Fock": 402.1, "MP2": 395.3, "CCSD(T)": 397.0, "ZBL": 376.5, "Kr–C": 323.9, "Molière": 444.8}, {"distance_Å": 1.0, "r²SCAN": 262.3, "LDA": 257.1, "PBE0": 261.5, "ωB97M-V": 262.9, "Hartree–Fock": 268.9, "MP2": 262.4, "CCSD(T)": 264.1, "ZBL": 243.2, "Kr–C": 204.4, "Molière": 277.9}, {"distance_Å": 1.1, "r²SCAN": 178.6, "LDA": 173.9, "PBE0": 177.9, "ωB97M-V": 179.0, "Hartree–Fock": 184.9, "MP2": 178.4, "CCSD(T)": 180.1, "ZBL": 160.6, "Kr–C": 131.1, "Molière": 175.4}, {"distance_Å": 1.2, "r²SCAN": 122.9, "LDA": 118.6, "PBE0": 122.2, "ωB97M-V": 123.2, "Hartree–Fock": 129.0, "MP2": 122.4, "CCSD(T)": 124.0, "ZBL": 108.2, "Kr–C": 85.09, "Molière": 111.6}, {"distance_Å": 1.3, "r²SCAN": 84.89, "LDA": 81.19, "PBE0": 84.43, "ωB97M-V": 85.42, "Hartree–Fock": 89.41, "MP2": 84.36, "CCSD(T)": 85.75, "ZBL": 74.23, "Kr–C": 55.75, "Molière": 71.54}, {"distance_Å": 1.4, "r²SCAN": 58.46, "LDA": 55.31, "PBE0": 58.03, "ωB97M-V": 59.0, "Hartree–Fock": 62.75, "MP2": 57.93, "CCSD(T)": 59.23, "ZBL": 51.77, "Kr–C": 36.8, "Molière": 46.12}, {"distance_Å": 1.5, "r²SCAN": 39.74, "LDA": 37.06, "PBE0": 39.38, "ωB97M-V": 40.31, "Hartree–Fock": 43.89, "MP2": 39.26, "CCSD(T)": 40.47, "ZBL": 36.66, "Kr–C": 24.45, "Molière": 29.88}, {"distance_Å": 1.6, "r²SCAN": 26.47, "LDA": 24.04, "PBE0": 26.18, "ωB97M-V": 26.88, "Hartree–Fock": 30.27, "MP2": 25.97, "CCSD(T)": 26.99, "ZBL": 26.31, "Kr–C": 16.32, "Molière": 19.45}, {"distance_Å": 1.8, "r²SCAN": 10.37, "LDA": 8.279, "PBE0": 10.06, "ωB97M-V": 10.49, "Hartree–Fock": 13.46, "MP2": 9.718, "CCSD(T)": 10.55, "ZBL": 14.05, "Kr–C": 7.368, "Molière": 8.332}, {"distance_Å": 2.0, "r²SCAN": 2.459, "LDA": 0.764, "PBE0": 2.229, "ωB97M-V": 2.526, "Hartree–Fock": 4.888, "MP2": 2.173, "CCSD(T)": 2.553, "ZBL": 7.799, "Kr–C": 3.37, "Molière": 3.614}, {"distance_Å": 2.2, "r²SCAN": -1.283, "LDA": -2.633, "PBE0": -1.437, "ωB97M-V": -1.219, "Hartree–Fock": 0.451, "MP2": -1.439, "CCSD(T)": -1.213, "ZBL": 4.463, "Kr–C": 1.557, "Molière": 1.584}, {"distance_Å": 2.4, "r²SCAN": -2.932, "LDA": -3.955, "PBE0": -3.042, "ωB97M-V": -2.796, "Hartree–Fock": -1.747, "MP2": -3.04, "CCSD(T)": -2.819, "ZBL": 2.614, "Kr–C": 0.726, "Molière": 0.7}], "closest_approach": {"about": "The turning point of a head-on collision with that energy in the centre-of-mass frame, by interpolating each method's energies.", "values": [{"energy_eV": 1, "distance_Å": {"r²SCAN": 2.061, "LDA": 1.99, "PBE0": 2.052, "ωB97M-V": 2.064, "Hartree–Fock": 2.166, "MP2": 2.05, "CCSD(T)": 2.065, "ZBL": 2.776, "Kr–C": 2.316, "Molière": 2.312}, "formulas'_errors_in_%_of_r²SCAN's_distance": {"ZBL": 34.7, "Kr–C": 12.4, "Molière": 12.2}, "of_the_methods_but_Hartree–Fock": {"spread_in_%_of_r²SCAN's_distance": 3.6, "against_ZBL": "all stop the atoms closer together"}}, {"energy_eV": 3, "distance_Å": {"r²SCAN": 1.98, "LDA": 1.922, "PBE0": 1.972, "ωB97M-V": 1.983, "Hartree–Fock": 2.069, "MP2": 1.969, "CCSD(T)": 1.984, "ZBL": 2.348, "Kr–C": 2.03, "Molière": 2.045}, "formulas'_errors_in_%_of_r²SCAN's_distance": {"ZBL": 18.6, "Kr–C": 2.5, "Molière": 3.3}, "of_the_methods_but_Hartree–Fock": {"spread_in_%_of_r²SCAN's_distance": 3.1, "against_ZBL": "all stop the atoms closer together"}}, {"energy_eV": 10, "distance_Å": {"r²SCAN": 1.807, "LDA": 1.769, "PBE0": 1.801, "ωB97M-V": 1.809, "Hartree–Fock": 1.866, "MP2": 1.795, "CCSD(T)": 1.81, "ZBL": 1.914, "Kr–C": 1.723, "Molière": 1.757}, "formulas'_errors_in_%_of_r²SCAN's_distance": {"ZBL": 5.9, "Kr–C": -4.7, "Molière": -2.8}, "of_the_methods_but_Hartree–Fock": {"spread_in_%_of_r²SCAN's_distance": 2.3, "against_ZBL": "all stop the atoms closer together"}}, {"energy_eV": 30, "distance_Å": {"r²SCAN": 1.57, "LDA": 1.55, "PBE0": 1.568, "ωB97M-V": 1.574, "Hartree–Fock": 1.602, "MP2": 1.566, "CCSD(T)": 1.575, "ZBL": 1.56, "Kr–C": 1.45, "Molière": 1.499}, "formulas'_errors_in_%_of_r²SCAN's_distance": {"ZBL": -0.6, "Kr–C": -7.7, "Molière": -4.5}, "of_the_methods_but_Hartree–Fock": {"spread_in_%_of_r²SCAN's_distance": 1.6, "against_ZBL": "they disagree on the sign"}}, {"energy_eV": 100, "distance_Å": {"r²SCAN": 1.256, "LDA": 1.245, "PBE0": 1.254, "ωB97M-V": 1.257, "Hartree–Fock": 1.269, "MP2": 1.254, "CCSD(T)": 1.258, "ZBL": 1.221, "Kr–C": 1.162, "Molière": 1.225}, "formulas'_errors_in_%_of_r²SCAN's_distance": {"ZBL": -2.8, "Kr–C": -7.4, "Molière": -2.5}, "of_the_methods_but_Hartree–Fock": {"spread_in_%_of_r²SCAN's_distance": 1.1, "against_ZBL": "all stop the atoms farther apart"}}, {"energy_eV": 300, "distance_Å": {"r²SCAN": 0.966, "LDA": 0.962, "PBE0": 0.966, "ωB97M-V": 0.967, "Hartree–Fock": 0.972, "MP2": 0.967, "CCSD(T)": 0.968, "ZBL": 0.951, "Kr–C": 0.916, "Molière": 0.984}, "formulas'_errors_in_%_of_r²SCAN's_distance": {"ZBL": -1.6, "Kr–C": -5.2, "Molière": 1.8}, "of_the_methods_but_Hartree–Fock": {"spread_in_%_of_r²SCAN's_distance": 0.6, "against_ZBL": "all stop the atoms farther apart"}}, {"energy_eV": 1000, "distance_Å": {"r²SCAN": 0.706, "LDA": 0.704, "PBE0": 0.706, "ωB97M-V": 0.706, "Hartree–Fock": 0.708, "MP2": 0.706, "CCSD(T)": 0.707, "ZBL": 0.696, "Kr–C": 0.674, "Molière": 0.734}, "formulas'_errors_in_%_of_r²SCAN's_distance": {"ZBL": -1.4, "Kr–C": -4.5, "Molière": 4.0}, "of_the_methods_but_Hartree–Fock": {"spread_in_%_of_r²SCAN's_distance": 0.4, "against_ZBL": "all stop the atoms farther apart"}}, {"energy_eV": 3000, "distance_Å": {"r²SCAN": 0.502, "LDA": 0.501, "PBE0": 0.502, "ωB97M-V": 0.502, "Hartree–Fock": 0.503, "MP2": 0.502, "CCSD(T)": 0.503, "ZBL": 0.4998, "Kr–C": 0.4864, "Molière": 0.526}, "formulas'_errors_in_%_of_r²SCAN's_distance": {"ZBL": -0.4, "Kr–C": -3.1, "Molière": 4.7}, "of_the_methods_but_Hartree–Fock": {"spread_in_%_of_r²SCAN's_distance": 0.3, "against_ZBL": "all stop the atoms farther apart"}}]}, "momentum_transfer_cross_section": {"about": "The classical scattering integral of 1 − cos θ over the impact area, at that energy in the centre-of-mass frame, by our own quadrature. A calculated curve counts only where it's positive, so the pair's attraction is left out. The nuclear stopping is the energy that the moving atom loses to one at rest, integrated over the impact area, and so is that area times half its loss in a head-on collision. It's for the elements' mean masses, and leaves out electronic stopping.", "values": [{"energy_eV": 100, "area_Å²": {"r²SCAN": 5.8, "LDA": 5.69, "PBE0": 5.78, "ωB97M-V": 5.82, "Hartree–Fock": 5.94, "MP2": 5.78, "CCSD(T)": 5.82, "ZBL": 5.41, "Kr–C": 4.85, "Molière": 5.32}, "formulas'_errors_in_%_of_r²SCAN's_area": {"ZBL": -6.6, "Kr–C": -16.2, "Molière": -8.3}, "nuclear_stopping": {"Zr on I": {"energy_in_the_laboratory_eV": 172, "eV_Å²": {"r²SCAN": 485.0, "ZBL": 453.0}}, "I on Zr": {"energy_in_the_laboratory_eV": 239, "eV_Å²": {"r²SCAN": 674.0, "ZBL": 630.0}}}}, {"energy_eV": 300, "area_Å²": {"r²SCAN": 3.56, "LDA": 3.52, "PBE0": 3.55, "ωB97M-V": 3.56, "Hartree–Fock": 3.61, "MP2": 3.55, "CCSD(T)": 3.57, "ZBL": 3.36, "Kr–C": 3.1, "Molière": 3.53}, "formulas'_errors_in_%_of_r²SCAN's_area": {"ZBL": -5.5, "Kr–C": -12.7, "Molière": -0.9}, "nuclear_stopping": {"Zr on I": {"energy_in_the_laboratory_eV": 516, "eV_Å²": {"r²SCAN": 892.0, "ZBL": 843.0}}, "I on Zr": {"energy_in_the_laboratory_eV": 717, "eV_Å²": {"r²SCAN": 1240.0, "ZBL": 1170.0}}}}, {"energy_eV": 1000, "area_Å²": {"r²SCAN": 1.91, "LDA": 1.9, "PBE0": 1.91, "ωB97M-V": 1.91, "Hartree–Fock": 1.92, "MP2": 1.91, "CCSD(T)": 1.91, "ZBL": 1.86, "Kr–C": 1.74, "Molière": 2.05}, "formulas'_errors_in_%_of_r²SCAN's_area": {"ZBL": -2.6, "Kr–C": -8.7, "Molière": 7.4}, "nuclear_stopping": {"Zr on I": {"energy_in_the_laboratory_eV": 1719, "eV_Å²": {"r²SCAN": 1600.0, "ZBL": 1560.0}}, "I on Zr": {"energy_in_the_laboratory_eV": 2391, "eV_Å²": {"r²SCAN": 2220.0, "ZBL": 2160.0}}}}, {"energy_eV": 3000, "area_Å²": {"r²SCAN": 1.02, "LDA": 1.02, "PBE0": 1.02, "ωB97M-V": 1.02, "Hartree–Fock": 1.03, "MP2": 1.03, "CCSD(T)": 1.03, "ZBL": 0.998, "Kr–C": 0.943, "Molière": 1.12}, "formulas'_errors_in_%_of_r²SCAN's_area": {"ZBL": -2.5, "Kr–C": -7.9, "Molière": 9.0}, "nuclear_stopping": {"Zr on I": {"energy_in_the_laboratory_eV": 5157, "eV_Å²": {"r²SCAN": 2570.0, "ZBL": 2500.0}}, "I on Zr": {"energy_in_the_laboratory_eV": 7173, "eV_Å²": {"r²SCAN": 3570.0, "ZBL": 3480.0}}}}]}, "electronic_states": {"about": "In r²SCAN. The screening is the energy as a share of the bare nuclei's repulsion. The spin is the excess of electrons with one spin over those with the other, or 2S. Where S² is well over S(S + 1), the determinant mixes several spin states, and its spin needn't be the true ground state's. Other methods' spins are given where their lowest configuration's differs. A dipole is positive if the second atom's end is. The next configuration's energy is over the lowest's, and is given only where one that was run lies within 1 eV. It has to differ in its numbers of σ, π, δ or φ electrons, or of doubly filled orbitals.", "values": [{"distance_Å": 0.35, "screening": 0.0952, "electrons": "35 σ, 38 π, 16 δ, 4 φ", "spin": 3, "S²": 3.76, "highest_filled_level_eV": -4.97, "dipole_D": -2.52, "starts_tried": 13}, {"distance_Å": 0.4, "screening": 0.0746, "electrons": "36 σ, 37 π, 16 δ, 4 φ", "spin": 1, "S²": 0.76, "highest_filled_level_eV": -3.75, "dipole_D": -1.12, "starts_tried": 16}, {"distance_Å": 0.45, "screening": 0.0601, "electrons": "36 σ, 37 π, 16 δ, 4 φ", "spin": 1, "S²": 0.76, "highest_filled_level_eV": -3.71, "dipole_D": -2.28, "starts_tried": 18}, {"distance_Å": 0.5, "screening": 0.0497, "electrons": "36 σ, 38 π, 16 δ, 3 φ", "spin": 5, "S²": 8.78, "highest_filled_level_eV": -4.49, "dipole_D": -3.38, "spin_in_other_methods": {"Hartree–Fock": 7, "MP2": 7, "CCSD(T)": 7}, "next_configuration_eV": 0.65, "starts_tried": 23}, {"distance_Å": 0.6, "screening": 0.0345, "electrons": "36 σ, 40 π, 17 δ", "spin": 1, "S²": 0.76, "highest_filled_level_eV": -2.58, "dipole_D": -3.77, "next_configuration_eV": 0.74, "starts_tried": 21}, {"distance_Å": 0.7, "screening": 0.0236, "electrons": "37 σ, 40 π, 16 δ", "spin": 1, "S²": 0.75, "highest_filled_level_eV": -3.22, "dipole_D": 0.7, "starts_tried": 10}, {"distance_Å": 0.8, "screening": 0.0163, "electrons": "37 σ, 40 π, 16 δ", "spin": 1, "S²": 0.75, "highest_filled_level_eV": -3.22, "dipole_D": 0.73, "starts_tried": 7}, {"distance_Å": 0.9, "screening": 0.0116, "electrons": "37 σ, 40 π, 16 δ", "spin": 1, "S²": 0.75, "highest_filled_level_eV": -3.23, "dipole_D": 1.26, "starts_tried": 6}, {"distance_Å": 1.0, "screening": 0.00859, "electrons": "37 σ, 40 π, 16 δ", "spin": 1, "S²": 0.75, "highest_filled_level_eV": -3.26, "dipole_D": 1.62, "starts_tried": 11}, {"distance_Å": 1.1, "screening": 0.00644, "electrons": "37 σ, 40 π, 16 δ", "spin": 1, "S²": 0.75, "highest_filled_level_eV": -3.37, "dipole_D": 1.5, "next_configuration_eV": 0.81, "starts_tried": 14}, {"distance_Å": 1.2, "screening": 0.00483, "electrons": "37 σ, 40 π, 16 δ", "spin": 1, "S²": 0.75, "highest_filled_level_eV": -3.5, "dipole_D": 0.91, "spin_in_other_methods": {"Hartree–Fock": 3}, "next_configuration_eV": 0.56, "starts_tried": 17}, {"distance_Å": 1.3, "screening": 0.00361, "electrons": "38 σ, 40 π, 15 δ", "spin": 1, "S²": 0.86, "highest_filled_level_eV": -3.57, "dipole_D": 1.23, "spin_in_other_methods": {"Hartree–Fock": 5}, "next_configuration_eV": 0.26, "starts_tried": 21}, {"distance_Å": 1.4, "screening": 0.00268, "electrons": "39 σ, 40 π, 14 δ", "spin": 3, "S²": 3.77, "highest_filled_level_eV": -3.6, "dipole_D": 0.71, "spin_in_other_methods": {"Hartree–Fock": 5}, "next_configuration_eV": 0.26, "starts_tried": 25}, {"distance_Å": 1.5, "screening": 0.00195, "electrons": "39 σ, 40 π, 14 δ", "spin": 3, "S²": 3.76, "highest_filled_level_eV": -3.69, "dipole_D": -0.51, "next_configuration_eV": 0.74, "starts_tried": 17}, {"distance_Å": 1.6, "screening": 0.00139, "electrons": "39 σ, 40 π, 14 δ", "spin": 3, "S²": 3.76, "highest_filled_level_eV": -3.52, "dipole_D": -1.38, "spin_in_other_methods": {"LDA": 1, "ωB97M-V": 1, "MP2": 1, "CCSD(T)": 1}, "next_configuration_eV": 0.06, "starts_tried": 24}, {"distance_Å": 1.8, "screening": 0.000611, "electrons": "40 σ, 40 π, 13 δ", "spin": 1, "S²": 1.32, "highest_filled_level_eV": -3.33, "dipole_D": -1.62, "next_configuration_eV": 0.14, "starts_tried": 25}, {"distance_Å": 2.0, "screening": 0.000161, "electrons": "40 σ, 40 π, 13 δ", "spin": 1, "S²": 1.33, "highest_filled_level_eV": -3.33, "dipole_D": -1.65, "next_configuration_eV": 0.13, "starts_tried": 25}, {"distance_Å": 2.2, "screening": -9.25e-05, "electrons": "40 σ, 40 π, 13 δ", "spin": 1, "S²": 1.39, "highest_filled_level_eV": -3.48, "dipole_D": -1.8, "spin_in_other_methods": {"Hartree–Fock": 3, "MP2": 3}, "next_configuration_eV": 0.06, "starts_tried": 23}, {"distance_Å": 2.4, "screening": -0.00023, "electrons": "39 σ, 41 π, 13 δ", "spin": 3, "S²": 3.76, "highest_filled_level_eV": -3.45, "dipole_D": -2.39, "spin_in_other_methods": {"LDA": 1, "ωB97M-V": 1, "CCSD(T)": 1}, "next_configuration_eV": 0.02, "starts_tried": 20}]}, "convergence_with_the_basis": [{"distance_Å": 0.5, "r²SCAN_eV": {"double_zeta": 3063.3, "triple_zeta": 3034.5, "quadruple_zeta": 3020.9}, "triple_over_quadruple_in_%": 0.5}, {"distance_Å": 1.0, "r²SCAN_eV": {"double_zeta": 264.8, "triple_zeta": 262.3, "quadruple_zeta": 260.9}, "triple_over_quadruple_in_%": 0.5}, {"distance_Å": 1.6, "r²SCAN_eV": {"double_zeta": 26.63, "triple_zeta": 26.47, "quadruple_zeta": 26.29}, "triple_over_quadruple_in_%": 0.7}, {"distance_Å": 2.0, "r²SCAN_eV": {"double_zeta": 2.468, "triple_zeta": 2.459, "quadruple_zeta": 2.417}, "triple_over_quadruple_in_%": 1.7}], "against_VASP": {"about": "How close VASP's PAW files can come. These are other runs than those above: r²SCAN without spin and with Fermi smearing of 0.3 eV, for the pair and its atoms, so that both codes treat spin and occupations alike. The values are free energies. VASP had its PBE-made files, a cubic box of 11 Å and the stated cutoff. Its error is against PySCF with all electrons, and includes those of its frozen cores, its overlapping spheres, its cutoff and its box, and that of PySCF's basis. The box's reached 3.5% in tests with Cs, at 3 eV. VASP's error is given as a percentage only where the all-electron repulsion is over 3 eV. A null is a run that didn't converge or finish, as VASP's may not where its spheres overlap far.", "values": [{"distance_Å": 1.0, "all_electrons_eV": 261.9, "VASP_eV": {"Zr_sv and I at 400 eV": 152.2, "Zr_sv_GW and I_sv_GW at 900 eV": 281.8}, "error_in_%": {"Zr_sv and I at 400 eV": -41.9, "Zr_sv_GW and I_sv_GW at 900 eV": 7.6}}, {"distance_Å": 1.1, "all_electrons_eV": 178.2, "VASP_eV": {"Zr_sv and I at 400 eV": 113.9, "Zr_sv_GW and I_sv_GW at 900 eV": 185.1}, "error_in_%": {"Zr_sv and I at 400 eV": -36.1, "Zr_sv_GW and I_sv_GW at 900 eV": 3.9}}, {"distance_Å": 1.2, "all_electrons_eV": 122.4, "VASP_eV": {"Zr_sv and I at 400 eV": 87.86, "Zr_sv_GW and I_sv_GW at 900 eV": 124.5}, "error_in_%": {"Zr_sv and I at 400 eV": -28.2, "Zr_sv_GW and I_sv_GW at 900 eV": 1.7}}, {"distance_Å": 1.3, "all_electrons_eV": 84.41, "VASP_eV": {"Zr_sv and I at 400 eV": 68.09, "Zr_sv_GW and I_sv_GW at 900 eV": 85.1}, "error_in_%": {"Zr_sv and I at 400 eV": -19.3, "Zr_sv_GW and I_sv_GW at 900 eV": 0.8}}, {"distance_Å": 1.4, "all_electrons_eV": 58.51, "VASP_eV": {"Zr_sv and I at 400 eV": 50.96, "Zr_sv_GW and I_sv_GW at 900 eV": 58.69}, "error_in_%": {"Zr_sv and I at 400 eV": -12.9, "Zr_sv_GW and I_sv_GW at 900 eV": 0.3}}, {"distance_Å": 1.5, "all_electrons_eV": 39.94, "VASP_eV": {"Zr_sv and I at 400 eV": 36.3, "Zr_sv_GW and I_sv_GW at 900 eV": 39.92}, "error_in_%": {"Zr_sv and I at 400 eV": -9.1, "Zr_sv_GW and I_sv_GW at 900 eV": 0.0}}, {"distance_Å": 1.6, "all_electrons_eV": 26.37, "VASP_eV": {"Zr_sv and I at 400 eV": 24.75, "Zr_sv_GW and I_sv_GW at 900 eV": 26.27}, "error_in_%": {"Zr_sv and I at 400 eV": -6.2, "Zr_sv_GW and I_sv_GW at 900 eV": -0.4}}, {"distance_Å": 1.8, "all_electrons_eV": 10.1, "VASP_eV": {"Zr_sv and I at 400 eV": 9.736, "Zr_sv_GW and I_sv_GW at 900 eV": 9.984}, "error_in_%": {"Zr_sv and I at 400 eV": -3.6, "Zr_sv_GW and I_sv_GW at 900 eV": -1.1}}, {"distance_Å": 2.0, "all_electrons_eV": 2.178, "VASP_eV": {"Zr_sv and I at 400 eV": 2.055, "Zr_sv_GW and I_sv_GW at 900 eV": 2.116}}, {"distance_Å": 2.2, "all_electrons_eV": -1.533, "VASP_eV": {"Zr_sv and I at 400 eV": -1.584, "Zr_sv_GW and I_sv_GW at 900 eV": -1.56}}, {"distance_Å": 2.4, "all_electrons_eV": -3.094, "VASP_eV": {"Zr_sv and I at 400 eV": -3.119, "Zr_sv_GW and I_sv_GW at 900 eV": -3.105}}]}, "notes_on_the_results": {"doubts": ["At 1.3, 2, 2.2, 2.4 Å a coupled-cluster amplitude is over 0.25, so one determinant describes the pair poorly, and MP2 and CCSD(T) are less sure there."]}, "run_times": ["a free atom's levels in PySCF, in r²SCAN and then Hartree–Fock, to choose its frozen core, 2 runs (1 atoms): 7 to 10 s each on 16 vCPUs (AMD EPYC).", "all-electron runs of a free atom in PySCF: a search of its configurations in r²SCAN, and then LDA, PBE0, ωB97M-V, Hartree–Fock, MP2 and CCSD(T), 2 runs (1 atoms): 57 to 171 s each on 16 vCPUs (AMD EPYC, Intel Xeon).", "all-electron runs of the pair at each distance in PySCF: a search of its configurations in r²SCAN, and then LDA, PBE0, ωB97M-V, Hartree–Fock, MP2 and CCSD(T) (2 atoms): 7,762 s on 32 vCPUs (AMD EPYC).", "a search of the pair's configurations, in all-electron Hartree–Fock in PySCF (2 atoms): 3,978 s on 16 vCPUs (Intel Xeon).", "all-electron runs of a free atom in PySCF, from each high-spin filling of its s and d orbitals: r²SCAN, LDA, PBE0, ωB97M-V, Hartree–Fock, MP2 and CCSD(T) (1 atoms): 260 s on 16 vCPUs (AMD EPYC).", "all-electron r²SCAN single points without spin in PySCF, of the pair and its atoms (2 atoms): 181 s on 16 vCPUs (AMD EPYC)."]}